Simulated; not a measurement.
{"material": "amorphous SiO₂/largely crystalline HfO₂ with an oxide layer of 50% Ga and 50% Sc, at 3.6×10¹⁴ cations/cm²", "family": "thinner and thicker dipole layers between amorphous silica and largely crystalline hafnia", "design": {"dopant": "Sc", "codopant": "Ga", "share": 50, "cations": 4}, "added_cations_1e14_per_cm2": {"Ga": 1.81, "Sc": 1.81}, "method": "Learned potentials made this structure. NEP89 quenched the two films, and PET-MAD relaxed them, and then, with every mass set to 25 u, melted the middle of the stack at 5000 K, held it at 3200 K for 4.5 ps, cooled it to 1400 K in 9 ps and then to 100 K, and relaxed it. r²SCAN at 500 eV (PAW, Γ point, dipole correction) then relaxed it for up to 12 steps, towards 0.12 eV/Å. Atoms tagged 0 stayed where the potentials put them, and those tagged 2 moved as one body. The undoped stacks' and crystalline oxides' values were calculated beforehand in the DFT code, with the same PAW files. A threshold shift is the vacuum step of a blank, which is the same stack with a layer of HfO₂, less this stack's. The blank's layer has as many cations as this one. What HSE06 adds to the blank is taken from a blank with eight. No cell was tested for whether bonds still join the silica to the hafnia.", "check_against_measurements": "At this dose the method failed its check. With La, Al and Y, mean shifts from the blank were 0.165 V off, where predicting no shift gives 0.166, though the three came out in the measured order. From the stack with no layer, which wasn't the check's zero, they were 0.05 V off. The measured values were interpolated or scaled from other doses, and the other elements and quantities are unchecked at this one. No measured shift was compared for Ga. Measured with Sc alone, in other stacks: −0.05 V for a whole film of its oxide, with fixed charge taken out (Adachi et al., ECS Transactions 11(4), 157, 2007).", "limits": "There is no silicon channel, gate metal or fixed charge, and the layer was put at the interface by hand. The potentials have no explicit long-range electrostatics. PET-MAD's energies favour large dipoles more than r²SCAN's do, so it probably exaggerates differences between layers. The slab's free faces can set its gap. The melt's height is fixed by an assumed volume for each oxide, which the added thickness mostly repeats.", "note": "This is one small glass. Its step scatters from glass to glass by 0.6 to 1.2 V, depending on the layer, so only the mean of many is a prediction. A state's shares are as the DFT code divides it among the atoms, and another division would give other shares.", "zero_of_the_shifts": "The blank only adds HfO₂ to HfO₂, which should shift nothing, yet its vacuum step lies 0.21 ± 0.05 V from that of the stack with no layer, for an unknown cause. So the zero of these shifts is unsure by about that much, and those from the blank were mostly more negative than the measured ones. This layer's mean shift is negative from the blank and positive from the stack with no layer, so the calculation doesn't show which way it moves a threshold.", "threshold_shift_of_all_cells_V": {"mean": -0.055, "standard_error": 0.077, "cells": 127, "mean_from_the_stack_with_no_layer": 0.153}, "r2SCAN": {"vacuum_step_hafnia_less_silica_eV": -2.49, "slab_gap_eV": 3.697, "highest_filled_state_shares": {"O": 0.95, "Si": 0.04, "Hf": 0.0, "Sc": 0.0, "Ga": 0.01}, "lowest_empty_state_shares": {"O": 0.4, "Si": 0.0, "Hf": 0.59, "Sc": 0.01, "Ga": 0.0}, "threshold_shift_V": 1.099, "largest_force_left_eV_per_angstrom": 0.097, "dopants": {"Ga": {"effective_coordination_number": 3.87, "oxygen_bond_angstrom": 1.84, "share_of_its_oxygens_on_Si": 0.88, "share_of_its_oxygens_on_Hf": 0.38}, "Sc": {"effective_coordination_number": 4.73, "oxygen_bond_angstrom": 2.082, "share_of_its_oxygens_on_Si": 0.1, "share_of_its_oxygens_on_Hf": 1.0}}, "Si_O_Si_bridges": 39, "oxygens_on_one_Si": 18, "O_O_bonds": 0}, "structure_from_the_learned_potentials": {"cell_angstrom": [10.5, 10.5, 28.0], "elements": "O O O O O O O O O O Si O O Si O Si O Si Si Si O O Si O Si Si O O O O O O O O O Si Si Si Si O O O O Si Si Si Si O O O O O O Si O Si Si Si O Si Si O O O Si O O O O O O O O O Hf O O Hf O O O O Hf Hf O Hf Hf O O O O O O O Hf Hf Hf O O O Hf O O O O Hf O O O O O Hf Hf O O O O Hf O O O Hf Hf O O Hf Hf O O O Hf O Hf O O Hf Hf O Hf O Hf O O O Sc O Ga O O O O Ga Sc O", "tags": "1111110101100110011011001100011111101000000011001010110101000101010000002122121222221111211211111221122111122212122222112121221122222111112122111111111111", "positions_angstrom": [[7.151, 2.983, 14.343], [3.326, 5.887, 14.397], [9.42, 9.951, 11.013], [1.285, 0.342, 9.988], [9.664, 5.48, 11.315], [0.791, 2.121, 11.764], [4.453, 9.65, 6.932], [1.379, 10.464, 13.415], [8.537, 1.467, 6.483], [8.186, 7.376, 10.323], [0.6, 2.793, 15.862], [7.376, 3.233, 5.17], [0.946, 4.693, 7.172], [4.309, 0.678, 11.736], [5.598, 0.344, 10.801], [6.876, 3.673, 9.094], [5.668, 2.308, 6.695], [5.472, 8.658, 12.2], [1.691, 1.845, 10.39], [7.638, 4.477, 6.211], [7.489, 4.753, 10.11], [6.99, 2.113, 9.556], [7.037, 1.801, 5.956], [3.736, 7.984, 8.991], [0.524, 1.374, 13.198], [10.298, 10.232, 9.711], [4.227, 7.091, 6.584], [0.634, 2.072, 6.764], [2.06, 8.692, 7.065], [0.631, 5.948, 13.384], [3.475, 0.362, 15.052], [4.059, 5.988, 10.812], [6.909, 9.242, 12.585], [1.105, 2.336, 14.4], [4.762, 2.834, 15.169], [10.15, 5.696, 7.196], [5.797, 3.876, 14.378], [1.544, 3.213, 7.501], [5.978, 0.838, 9.342], [6.539, 0.26, 5.579], [0.088, 8.867, 8.898], [5.784, 6.479, 8.561], [7.687, 3.846, 7.709], [4.573, 2.698, 7.821], [4.784, 1.29, 14.615], [4.789, 7.019, 9.78], [0.469, 8.68, 7.316], [9.09, 5.178, 6.071], [5.612, 8.03, 10.73], [5.279, 3.87, 8.736], [5.078, 7.413, 13.238], [10.352, 9.984, 6.54], [3.194, 1.599, 11.011], [2.145, 9.864, 14.709], [9.738, 0.863, 8.67], [9.603, 5.976, 12.839], [5.798, 6.813, 6.954], [8.688, 5.888, 10.073], [4.536, 1.378, 8.777], [9.944, 0.983, 7.07], [3.575, 8.362, 7.402], [1.495, 2.115, 17.092], [6.461, 5.6, 6.124], [4.134, 9.645, 12.327], [6.073, 9.755, 6.795], [9.467, 1.075, 13.544], [9.519, 5.755, 8.689], [6.605, 8.215, 6.643], [3.15, 3.108, 7.161], [6.627, 10.364, 8.211], [1.504, 2.949, 9.089], [10.481, 7.232, 6.799], [4.711, 1.461, 21.012], [9.997, 6.132, 19.223], [1.209, 8.182, 22.402], [1.206, 9.436, 20.819], [6.081, 5.214, 15.346], [6.457, 5.598, 21.302], [6.542, 8.02, 15.53], [1.211, 6.711, 21.014], [6.457, 4.223, 22.772], [8.205, 9.438, 20.819], [9.958, 5.6, 21.302], [4.71, 2.931, 22.404], [9.929, 8.61, 18.665], [0.978, 2.416, 19.025], [8.117, 1.434, 14.927], [6.868, 3.141, 18.079], [8.208, 6.714, 21.012], [9.846, 6.741, 15.669], [2.957, 6.418, 19.342], [1.212, 4.185, 20.822], [6.46, 8.576, 18.452], [6.215, 6.034, 19.173], [1.437, 6.348, 15.088], [9.978, 5.39, 17.369], [1.166, 7.645, 18.952], [2.96, 1.783, 22.829], [2.958, 4.224, 22.78], [1.432, 10.02, 16.156], [8.274, 1.755, 18.388], [9.954, 1.785, 22.829], [2.96, 7.035, 22.83], [2.776, 8.925, 18.664], [8.959, 7.488, 13.103], [2.956, 10.474, 17.379], [9.513, 2.42, 16.054], [6.458, 9.475, 22.777], [8.209, 1.466, 21.003], [4.708, 6.713, 21.01], [0.786, 4.427, 15.974], [9.956, 0.348, 21.303], [4.953, 2.14, 18.827], [6.457, 7.032, 22.829], [9.958, 7.034, 22.828], [4.714, 9.438, 20.817], [4.706, 4.186, 20.821], [2.958, 0.349, 21.302], [2.907, 1.256, 19.133], [7.952, 0.529, 16.866], [1.207, 1.461, 21.019], [4.544, 7.558, 18.762], [4.71, 8.182, 22.401], [7.998, 5.709, 17.037], [2.959, 9.476, 22.771], [8.208, 2.932, 22.398], [7.965, 6.556, 15.077], [6.62, 0.887, 19.252], [8.208, 4.19, 20.816], [6.463, 1.782, 22.826], [8.208, 8.183, 22.403], [9.957, 4.226, 22.773], [6.461, 0.346, 21.301], [1.239, 6.655, 17.221], [4.793, 0.854, 17.347], [4.567, 7.417, 15.313], [5.982, 4.913, 17.524], [2.548, 8.264, 14.675], [1.208, 2.934, 22.406], [4.579, 6.435, 17.099], [2.959, 5.596, 21.306], [9.953, 9.476, 22.774], [9.965, 3.535, 18.384], [10.08, 1.036, 19.186], [6.232, 9.792, 16.826], [6.158, 0.492, 15.006], [4.248, 5.795, 12.621], [5.287, 4.373, 12.955], [4.399, 3.796, 18.023], [8.558, 5.163, 13.791], [4.738, 1.528, 13.025], [8.379, 8.6, 11.669], [8.232, 7.876, 19.136], [4.316, 8.923, 16.726]]}, "structure_after_r2SCAN": {"cell_angstrom": [10.5, 10.5, 28.0], "elements": "O O O O O O O O O O Si O O Si O Si O Si Si Si O O Si O Si Si O O O O O O O O O Si Si Si Si O O O O Si Si Si Si O O O O O O Si O Si Si Si O Si Si O O O Si O O O O O O O O O Hf O O Hf O O O O Hf Hf O Hf Hf O O O O O O O Hf Hf Hf O O O Hf O O O O Hf O O O O O Hf Hf O O O O Hf O O O Hf Hf O O Hf Hf O O O Hf O Hf O O Hf Hf O Hf O Hf O O O Sc O Ga O O O O Ga Sc O", "tags": "1111110101100110011011001100011111101000000011001010110101000101010000002122121222221111211211111221122111122212122222112121221122222111112122111111111111", "positions_angstrom": [[7.538, 3.305, 14.215], [3.637, 6.16, 14.388], [9.542, 10.008, 11.019], [1.351, 0.376, 9.964], [9.77, 5.534, 11.3], [0.889, 2.275, 11.699], [4.453, 9.65, 6.932], [1.729, 10.78, 13.384], [8.537, 1.467, 6.483], [8.175, 7.351, 10.339], [0.901, 3.207, 15.761], [7.376, 3.233, 5.17], [0.946, 4.693, 7.172], [4.393, 0.815, 11.742], [5.62, 0.33, 10.793], [6.876, 3.673, 9.094], [5.668, 2.308, 6.695], [5.615, 8.863, 12.105], [1.754, 1.884, 10.352], [7.638, 4.477, 6.211], [7.539, 4.721, 10.128], [6.981, 2.114, 9.561], [7.037, 1.801, 5.956], [3.736, 7.984, 8.991], [0.776, 1.613, 13.171], [10.369, 10.259, 9.687], [4.227, 7.091, 6.584], [0.634, 2.072, 6.764], [2.06, 8.692, 7.065], [0.97, 6.328, 13.193], [3.83, 0.727, 15.005], [4.154, 6.076, 10.845], [7.072, 9.402, 12.463], [1.316, 2.688, 14.291], [5.141, 3.156, 15.045], [10.15, 5.696, 7.196], [6.2, 4.206, 14.305], [1.544, 3.213, 7.501], [5.978, 0.838, 9.342], [6.539, 0.26, 5.579], [0.088, 8.867, 8.898], [5.784, 6.479, 8.561], [7.687, 3.846, 7.709], [4.573, 2.698, 7.821], [5.126, 1.631, 14.471], [4.834, 7.084, 9.772], [0.469, 8.68, 7.316], [9.09, 5.178, 6.071], [5.625, 8.187, 10.653], [5.279, 3.87, 8.736], [5.33, 7.615, 13.169], [10.352, 9.984, 6.54], [3.246, 1.658, 11.004], [2.512, 10.2, 14.669], [9.738, 0.863, 8.67], [9.908, 6.143, 12.773], [5.798, 6.813, 6.954], [8.718, 5.873, 10.085], [4.536, 1.378, 8.777], [9.944, 0.983, 7.07], [3.575, 8.362, 7.402], [1.895, 2.576, 16.938], [6.461, 5.6, 6.124], [4.278, 9.826, 12.449], [6.073, 9.755, 6.795], [9.767, 1.207, 13.564], [9.519, 5.755, 8.689], [6.605, 8.215, 6.643], [3.15, 3.108, 7.161], [6.627, 10.364, 8.211], [1.504, 2.949, 9.089], [10.481, 7.232, 6.799], [5.188, 2.154, 20.881], [10.427, 6.74, 19.09], [1.686, 8.875, 22.271], [1.683, 10.129, 20.688], [6.503, 5.531, 15.271], [6.935, 6.29, 21.17], [6.878, 8.368, 15.382], [1.688, 7.404, 20.883], [6.934, 4.916, 22.641], [8.682, 10.131, 20.688], [10.435, 6.292, 21.17], [5.188, 3.623, 22.272], [10.431, 9.208, 18.516], [1.464, 2.98, 18.874], [8.433, 1.751, 14.851], [7.357, 3.592, 17.82], [8.685, 7.406, 20.88], [10.227, 7.231, 15.542], [3.411, 6.941, 19.189], [1.689, 4.878, 20.691], [6.905, 9.084, 18.317], [6.671, 6.572, 19.058], [1.754, 6.733, 14.922], [10.379, 5.918, 17.259], [1.63, 8.164, 18.761], [3.437, 2.476, 22.698], [3.435, 4.917, 22.649], [1.821, 10.393, 16.119], [8.781, 2.238, 18.121], [10.431, 2.477, 22.698], [3.437, 7.727, 22.698], [3.236, 9.443, 18.576], [9.143, 7.619, 13.001], [3.374, 10.963, 17.264], [9.837, 2.751, 16.074], [6.935, 10.167, 22.646], [8.686, 2.159, 20.872], [5.186, 7.406, 20.879], [1.06, 4.842, 15.808], [10.433, 1.041, 21.171], [5.452, 2.574, 18.638], [6.934, 7.725, 22.697], [10.435, 7.727, 22.696], [5.192, 10.13, 20.686], [5.183, 4.878, 20.69], [3.435, 1.041, 21.17], [3.372, 1.784, 18.987], [8.301, 0.869, 16.743], [1.685, 2.154, 20.888], [5.005, 8.068, 18.6], [5.187, 8.875, 22.27], [8.415, 6.198, 16.943], [3.436, 10.168, 22.639], [8.686, 3.625, 22.267], [8.346, 6.919, 14.941], [7.134, 1.448, 19.126], [8.686, 4.883, 20.685], [6.94, 2.474, 22.695], [8.685, 8.876, 22.272], [10.434, 4.919, 22.642], [6.938, 1.038, 21.17], [1.656, 7.095, 17.074], [5.248, 1.251, 17.203], [4.899, 7.762, 15.219], [6.449, 5.392, 17.446], [2.897, 8.602, 14.63], [1.686, 3.627, 22.275], [5.025, 6.85, 17.008], [3.436, 6.289, 21.175], [10.43, 10.168, 22.643], [10.461, 4.092, 18.253], [10.557, 1.614, 19.051], [6.616, 10.134, 16.614], [6.507, 0.828, 14.814], [4.484, 5.996, 12.62], [5.675, 4.691, 12.892], [4.876, 4.252, 17.918], [9.059, 5.358, 13.917], [4.936, 1.8, 12.889], [8.478, 8.66, 11.562], [8.734, 8.508, 19.015], [4.704, 9.306, 16.623]]}, "run_times": ["melt and quench of 2 cells with the learned potential PET-MAD, 64 runs (154 atoms): 1,962 to 5,348 s each on 4 vCPUs (AMD EPYC, Intel Xeon).", "r²SCAN relaxation, 128 runs (154 atoms): 89 to 797 s each on 16 vCPUs (AMD EPYC, Intel Xeon).", "HSE06 single point, 4 runs (154 atoms): 390 to 873 s each on 16 vCPUs (AMD EPYC, Intel Xeon)."]}